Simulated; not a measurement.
{"formula": "K4Pa3SnO12", "space_group": "Im-3m", "property": "electric field gradients and quadrupole couplings", "method": {"name": "r²SCAN", "program": "dft", "known_error": "In our tests on 74 crystals, none a known magnet or with a U, 83 quadrupole couplings lay typically 10% from the measured ones, but small ones can be far off, and in four salts with nearly degenerate d orbitals Fe's Mössbauer splittings were mostly 1.6 to 3 times too large."}, "notes": ["The gradients are for atoms at rest. Vzz is the tensor's principal value of largest size. A coupling is the size of eQVzz/h, for the isotope's tabulated quadrupole moment Q (Stone, IAEA, INDC(NDS)-0833, 2021). A site's number counts its element's sites in the structure's order.", "Spin–orbit coupling is left out, which can move the gradients at and beside Pa and Sn. In our tests it moved some heavy elements' by next to nothing, and Bi's in Bi₂Se₃ by over half.", "The gradients are those of the magnetic state, whose order, uneven filling of the orbitals or slight distortion can give a site a gradient or an asymmetry that the structure's symmetry forbids. Where it makes a site's atoms differ, the largest is given. An NQR line leaves out the hyperfine field of that order, which would split it.", "The remaining notes are on the crystal's structure and ground state.", "Few compounds of Pa have been made, so a missing competing phase is likelier than usual.", "Without a U, r²SCAN can turn an insulating oxide or halide with moments into a metal.", "r²SCAN can give a metal moments that are too large, or that the real one lacks, and can choose the wrong order."], "caution": "Some of these results are doubtful; see the notes after them.", "values": {"sites": {"K": {"Vzz_1e21_V_per_m2": -1.03, "asymmetry": 0.0, "Vzz_axis": "along ⟨111⟩", "isotope": "39K", "quadrupole_coupling_size_MHz": 1.5, "highest_NQR_line_MHz": 0.748}, "Pa": {"Vzz_1e21_V_per_m2": null}, "Sn": {"Vzz_1e21_V_per_m2": 0.0}, "O1": {"Vzz_1e21_V_per_m2": 0.54, "asymmetry": 0.0, "isotope": "17O", "quadrupole_coupling_size_MHz": 0.335, "highest_NQR_line_MHz": 0.1}, "O2": {"Vzz_1e21_V_per_m2": 5.05, "asymmetry": 0.0, "isotope": "17O", "quadrupole_coupling_size_MHz": 3.12, "highest_NQR_line_MHz": 0.937}}}, "structure": {"cell": {"a": 8.581}, "sites": [["K", "8c", 0.25, 0.25, 0.25], ["Pa", "6b", 0, 0.5, 0.5], ["Sn", "2a", 0, 0, 0], ["O", "12d", 0.25, 0, 0.5], ["O", "12e", 0.2458, 0, 0]], "relaxed_in": "r²SCAN", "starting_structure": "a calculated one from the Alexandria database"}, "ground_state": {"method": "r²SCAN", "program": "dft", "energy_above_hull_meV_per_atom": 66, "magnetic_order": "ferromagnetic", "kind_of_order_is_decided_in_this_method": false}, "notes_on_the_results": {"notes": ["In 10²¹ V/m², Vzz comes out as +4.0 (asymmetry 0.00) at Pa. That isn't given as a value, since the f shell may be partly filled, and this calculation can't be relied on for which of its orbitals are filled.", "Among the atoms of K, Vzz lies along 4 different directions.", "At O1 and O2, a coarser mesh of k-points may change the gradient by up to a quarter, or by 0.04 × 10²¹ V/m² where it is small.", "The remaining notes are on the crystal's structure and ground state.", "The magnetic order is undecided, since the lowest states are too close to rank with confidence.", "The ground state's Fermi level lies less than 0.1 eV below a gap of about 3.7 eV, with 1 hole between them for every 20 atoms. A functional without exact exchange, or a high symmetry, can spread out a carrier that the real crystal traps.", "The moments vanish in a run with spin–orbit coupling, so the magnetic order that is given may exist only without it."]}, "run_times": {"this_property": ["r²SCAN single point with electric field gradients, 2 runs (20 atoms, spin-polarised): 33 s (7×7×7 k-mesh) and 59 s (9×9×9 k-mesh) on 16 vCPUs (Intel Xeon)."]}}